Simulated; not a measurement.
{"title": "A matched pair for the selective deposition of Ru: RuO₄, with no inhibitor, on Ru(10-10) and on SiO₂", "precursor": "RuO₄ [ruthenium tetroxide]", "co-reactant": "H₂ [hydrogen]", "series": ["Selective deposition: RuO₄ [ruthenium tetroxide], with no inhibitor, on two surfaces. The first is each member in turn, and the second is amorphous SiO₂ with 4.1 OH per nm²", "Selective deposition: each precursor, with no inhibitor, on two surfaces. The first is bare Ru(10-10), and the second is amorphous SiO₂ with 4.1 OH per nm²"], "method": "Plane-wave PAW DFT, on periodic slabs. Learned potentials quenched any glass and proposed the poses and paths, and r²SCAN+rVV10 refined the lowest, so it gives the structures, bond lengths and charges. The other functionals' energies are single points on those structures, with hybrids only where the slab has a gap. A lower pose or path may exist, and only a few sorts of first reaction were searched.", "known_errors": "Such calculations failed our test of whether they predict a measured selectivity. A kinetic rule, which we fixed beforehand, turned their energies into a call of growth on one surface, on the other, or with no selectivity. It was right for 22 of 50 published cases (44%), where always saying “no selectivity” is right for 25. Of the 25 selective cases it got 6 and had 3 backwards, and it called 9 of the other 25 selective. Where all the functionals agreed it was right for 19 of 38. On 24 further cases it got 11, as does that same guess. This tests the slabs, the energies and that rule together, and says nothing of any one energy's accuracy. The simpler comparisons of rates that are given here weren't tested themselves, and neither they nor the methods' agreement should be read as a forecast of whether or where a film grows. Each surface is one small, ideal patch, which is taken to stay as it is. A rate is that of the most reactive site that was found, however scarce, so a face with few such sites can seem as reactive as one with many. Steps, grain boundaries, dirt, later reactions, the precursor's decomposition in the gas and the growth of nuclei are left out, so a ratio of first steps' rates isn't a film's selectivity. This method's transition states missed our check against measurements: r²SCAN+rVV10 put 18 of 19, mostly of small molecules on silicon and metals, lower against the gas than experiments do, and was off by 0.38 eV on average (76% of their mean size, or 3.7 decades in a rate at 250 °C), and rev-vdW-DF2 by 0.30 eV (59%). A second check judged r²SCAN+rVV10's mean errors by pass marks that we fixed beforehand. Its measurements are mostly of small molecules, and its desorptions mostly of weakly bound ones, near 200 K. The 55 free-energy barriers to desorption from metals were 22% off, mostly too high, which passes, but is no better than guessing one value for all (rev-vdW-DF2 was 30% off, mostly too low, and misses). Without Au and Ag r²SCAN+rVV10's error is 32%, which would miss. The 31 on bare oxides and graphite were 18% off, which passes (rev-vdW-DF2 was 29% off, and misses). The 20 prefactors of desorption were 1.5 decades off, mostly too high, which only just passes, but is no better than guessing one value for all. The 16 free-energy barriers to a first reaction on metals were 26% off, mostly too low, which misses (rev-vdW-DF2 was 26% off, mostly too low, and misses). The 14 free-energy barriers to a layer's decomposition on metals were 51% off, mostly too high, which misses, and is no better than guessing one value for all (rev-vdW-DF2 was 50% off, and misses). The worst was four times too high, in a perfect layer that left its fragments no free site, and 3 more layers gave no value. The 10 chances that a precursor reacts at a collision were 4.2 decades off, too high in 8, which misses, and is no better than guessing one value for all (rev-vdW-DF2 was 4.0 decades off, too high in 8, and misses). About half of those references are our estimates from the dose that saturates a face, whereas the calculation is for its best site. The 12 chances that H₂ or CH₄ reacts at a collision with a metal were 1.6 decades off, too high in 12, which passes (rev-vdW-DF2 was 1.0 decades off, too high in 10, and passes). The 43 full layers' densities were 27% off, which misses. On metals the outcome was right for 42 of 43 molecules that react on heating, and 18 of 27 that leave whole, which misses. Another 5 of its slowest cases hadn't ended. No rate was checked for a precursor of Mo, Ru or Hf, on a native oxide, or for any precursor on a layer. The SiO₂ slab isn't in its lowest form. The values here count from the slab as it was prepared, unless they say otherwise.", "definitions": "Energies are electronic ones, in eV, with no zero-point term. A binding energy, a top and a reaction energy count from the surface and the molecule apart, and are negative where they lie lower. A reaction's top is its highest saddle, or what stands in for one, and its products may lie higher still. Its barrier is that top above the whole molecule's bound state, as it's given. No barrier was searched between that state and the gas or a path's start, so the desorption barrier is taken as the binding's size. A reaction's values are those of the site where its path was followed, and its product may lie lower at another. A table of the fastest reaction's rates takes each method's own fastest at each temperature. A star marks what is bound to the surface, and ·H a molecule or ligand that has taken up a hydrogen.", "rates": {"about": "Rates are by transition-state theory, from each named method's energies on r²SCAN+rVV10's structures, with a value for each temperature. The spread is the range of the methods' logarithms. rev-vdW-DF2 and optB88-vdW are close kin, so their agreement shows little. Gases are ideal, with their translation, rigid rotation, symmetry number and spin. Calculated vibrations are r²SCAN+rVV10's harmonic ones, of the whole molecule and of the surface's light atoms that it engages. A small imaginary one counts as real, and any under 50 cm⁻¹ is raised to that. Every site is taken to cover 0.2 nm², to match the calculated one, to ignore its neighbours and to trap each molecule that strikes it while it's empty. Desorption follows from that by detailed balance. “At once” marks a constant over kT/h, about 10¹³ s⁻¹, where this theory fails and no spread is given. A reaction's rate is how fast an unreacted site is converted for good, if that were its only reaction. A product can fall back until its by-product leaves, or until a further step uses it up, which is assumed to take a second. Only the time that a site spends unreacted is counted, so a rate can exceed that step's. A reaction with no barrier, whose product lies below the bound molecule, is taken straight from the gas, with no wait as that molecule, so its rate is an upper limit. An H atom that splits off an arriving molecule on a metal is assumed not to return. The rate includes the wait for a molecule, so it can't exceed the collisions, and methods that all reach that limit may still differ on the barrier. Tunnelling, other conformers and a weakly bound molecule's free gliding are left out, so the spread isn't the whole error. These are single steps on an ideal face, and not rates of growth.", "celsius": [150, 250, 350], "pressures_Pa": {"precursor": 10, "co-reactant": 100}}, "surfaces": {"Ru(10-10)": {"is": "bare Ru(10-10)", "note": "In r²SCAN+rVV10 this slab is slightly lower with weak magnetic moments, which are probably an artefact of the functional.", "work_function_eV": {"r²SCAN+rVV10": 4.86}}, "SiO₂": {"is": "amorphous SiO₂ with 4.1 OH per nm²", "note": "This is one patch of 1.5 nm² of one glass, whose sites differ from each other and from other patches'. It has strained small rings, and hollows about 5 Å deep.", "slab's_band_edges_from_the_vacuum_eV": {"r²SCAN+rVV10": {"highest_filled": -8.15, "lowest_empty": -1.93}, "HSE06-D3(BJ)": {"highest_filled": -9.09, "lowest_empty": -1.75}}}}, "precursor_on_the_clean_surfaces": {"Ru(10-10)": {"cell": "0.92 nm², 64 atoms before the gas, 3×3 k-points and 540 eV", "doubts": ["Some of these results are doubtful; see the notes after them."], "whole_molecule": {"held_by": "4 bonds between its Ru and the face's Ru and 8 bonds between its O and the face's Ru", "shortest_distances_Å": {"its Ru to the face's Ru": 2.53, "its O to the face's Ru": 2.01}, "its_most_stretched_bond": "Ru–O, by 23%", "bader_charge_of_the_bound_molecule_e": -2.58, "binding_energy_eV": {"r²SCAN+rVV10": -7.76, "rev-vdW-DF2": -7.13, "optB88-vdW": -7.11, "spread": "0.65 eV (8%)"}, "vibrations": "calculated", "desorption": {"log10_prefactor_per_second_at_250_C": 17.9, "log10_rate_constant_per_second": {"r²SCAN+rVV10": [-74.0, -56.4, -44.5], "rev-vdW-DF2": [-66.5, -50.3, -39.4], "optB88-vdW": [-66.2, -50.1, -39.2], "spread": [7.8, 6.3, 5.3]}}}, "fastest_reaction_by_r²SCAN+rVV10_at_250_C": {"equation": "RuO₄ → RuO₃* + O*", "doubts": ["Some of these results are doubtful; see the notes after them."], "sort": "scission of its Ru–O bond", "lengths_at_its_top_Å": {"Ru–O, parting": 3.14}, "bader_charge_of_the_gas's_atoms_at_its_end_e": -2.75, "barrier_eV": {"r²SCAN+rVV10": 0.6, "rev-vdW-DF2": 0.55, "optB88-vdW": 0.54, "spread": "0.06 eV (10%)"}, "top_eV": {"r²SCAN+rVV10": -7.16, "rev-vdW-DF2": -6.59, "optB88-vdW": -6.57, "spread": "0.59 eV (8%)"}, "reaction_energy_eV": {"r²SCAN+rVV10": -7.5, "rev-vdW-DF2": -6.89, "optB88-vdW": -6.85, "spread": "0.65 eV (9%)"}, "vibrations": "calculated", "log10_prefactor_per_second_at_250_C": 13.1, "notes_on_the_results": {"doubts": ["By r²SCAN+rVV10 at 250 °C its product mostly falls back, so its rate rests on the assumed further step, and would be higher if that is quicker, as when its parts move apart on the metal or one of them desorbs.", "One of its bonds parts where no saddle was located, so its saddle is that of another stage."]}}, "log10_rate_of_the_fastest_reaction_per_site_per_second": {"r²SCAN+rVV10": [-2.9, -2.3, -1.9], "rev-vdW-DF2": [-2.6, -2.0, -1.7], "optB88-vdW": [-2.8, -2.2, -1.8], "spread": [0.3, 0.3, 0.2]}, "notes_on_the_results": {"doubts": ["The bound molecule has a bond far longer than in the gas (Ru–O, by 23%), so it's only loosely called whole."]}}, "SiO₂": {"cell": "1.45 nm², 101 atoms before the gas, 1×1 k-points and 540 eV", "whole_molecule": {"held_by": "no bond or hydrogen bond, going by distances", "shortest_distances_Å": {"its Ru to the face's O": 3.24}, "bader_charge_of_the_bound_molecule_e": -0.02, "binding_energy_eV": {"r²SCAN+rVV10": -0.64, "rev-vdW-DF2": -0.49, "optB88-vdW": -0.7, "HSE06-D3(BJ)": -0.7, "ωB97M-V": -0.62, "spread": "0.21 eV (33%)"}, "vibrations": "calculated", "desorption": {"log10_prefactor_per_second_at_250_C": 15.2, "log10_rate_constant_per_second": {"r²SCAN+rVV10": [8.9, 10.1, 10.9], "rev-vdW-DF2": [10.6, 11.5, 12.1], "optB88-vdW": [8.2, 9.5, 10.4], "HSE06-D3(BJ)": [8.2, 9.6, 10.5], "ωB97M-V": [9.1, 10.3, 11.1], "spread": [2.4, 2.0, 1.7]}}}, "fastest_reaction_by_r²SCAN+rVV10_at_250_C": {"equation": "O–H* + RuO₄ → O–RuO₃(OH)*", "doubts": ["Some of these results are doubtful; see the notes after them."], "sort": "addition of the face's O–H to its oxo ligand", "lengths_at_its_top_Å": {"O–H, parting": 1.39, "H–O, forming": 1.07, "Ru–O, forming": 2.22}, "bader_charge_of_the_gas's_atoms_at_its_end_e": -0.1, "barrier_eV": {"r²SCAN+rVV10": 1.28, "rev-vdW-DF2": 1.2, "optB88-vdW": 1.24, "HSE06-D3(BJ)": 1.5, "ωB97M-V": 1.59, "spread": "0.39 eV (30%)"}, "top_eV": {"r²SCAN+rVV10": 0.64, "rev-vdW-DF2": 0.71, "optB88-vdW": 0.53, "HSE06-D3(BJ)": 0.81, "ωB97M-V": 0.97, "spread": "0.44 eV (69%)"}, "reaction_energy_eV": {"r²SCAN+rVV10": 0.51, "rev-vdW-DF2": 0.62, "optB88-vdW": 0.41, "HSE06-D3(BJ)": 0.64, "ωB97M-V": 0.67, "spread": "0.26 eV (51%)"}, "vibrations": "calculated", "log10_prefactor_per_second_at_250_C": 11.0, "notes_on_the_results": {"doubts": ["By r²SCAN+rVV10 at 250 °C its product mostly falls back, so its rate rests on the assumed further step, and would be higher if that is quicker."]}}, "log10_rate_of_the_fastest_reaction_per_site_per_second": {"r²SCAN+rVV10": [-19.1, -17.8, -16.9], "rev-vdW-DF2": [-20.4, -18.8, -17.7], "optB88-vdW": [-17.9, -16.8, -16.0], "HSE06-D3(BJ)": [-20.7, -19.1, -17.9], "ωB97M-V": [-21.1, -19.4, -18.2], "spread": [3.2, 2.6, 2.2]}}}, "co_reactant_on_the_clean_surface": {"Ru(10-10)": {"cell": "0.92 nm², 64 atoms before the gas, 3×3 k-points and 510 eV", "doubts": ["Some of these results are doubtful; see the notes after them."], "whole_molecule": {"held_by": "2 bonds between its H and the face's Ru", "shortest_distances_Å": {"its H to the face's Ru": 1.72}, "its_most_stretched_bond": "H–H, by 25%", "bader_charge_of_the_bound_molecule_e": -0.08, "binding_energy_eV": {"r²SCAN+rVV10": -0.73, "rev-vdW-DF2": -0.59, "optB88-vdW": -0.52, "spread": "0.21 eV (29%)"}, "vibrations": "calculated", "desorption": {"log10_prefactor_per_second_at_250_C": 14.5, "log10_rate_constant_per_second": {"r²SCAN+rVV10": [6.3, 7.9, 9.0], "rev-vdW-DF2": [8.0, 9.3, 10.1], "optB88-vdW": [8.9, 10.0, 10.7], "spread": [2.6, 2.1, 1.7]}}}, "fastest_reaction_by_r²SCAN+rVV10_at_250_C": {"equation": "H₂ → H* + H*", "doubts": ["Some of these results are doubtful; see the notes after them."], "sort": "scission of its H–H bond", "bader_charge_of_the_gas's_atoms_at_its_end_e": -0.52, "reaction_energy_eV": {"r²SCAN+rVV10": -1.25, "rev-vdW-DF2": -1.09, "optB88-vdW": -1.02, "spread": "0.23 eV (18%)"}, "vibrations": "calculated", "notes_on_the_results": {"doubts": ["No barrier was found on the path to its product. By r²SCAN+rVV10 at 250 °C its H could return within a second, so its rate holds only if that H is carried off."]}}, "log10_rate_of_the_fastest_reaction_per_site_per_second": {"r²SCAN+rVV10": [6.3, 6.2, 6.2], "rev-vdW-DF2": [6.3, 6.2, 6.2], "optB88-vdW": [6.3, 6.2, 6.2], "spread": [0.0, 0.0, 0.0]}, "notes_on_the_results": {"doubts": ["The bound molecule has a bond far longer than in the gas (H–H, by 25%), so it's only loosely called whole."]}}}, "comparison": {"about": "These are calculated steps on ideal slabs, and no forecast of whether or where a film grows, even where the methods agree. A rule that we built on such steps called 22 of 50 published cases of selective deposition rightly (44%), where always saying “no selectivity” gets 25. What follows comes from the same states as the rates above. The precursor's uptake is how often an empty site gains it for at least a second. Where the bound molecule stays that long, every collision is assumed to count, less any that a calculated saddle before that state turns back. Otherwise it's the collisions times the chance of its likeliest reaction that leaves its central atom there. It has a range where a product can fall back or carry that atom off, or where the whole molecule, if it ignored its neighbours, would fill most sites but leaves within a second, as the further step that uses that state up takes a second or no time. Where r²SCAN+rVV10 has a by-product leave within that second, its calculated exit is the further step, and gives no range.", "log10_of_the_precursor's_uptake_on_Ru(10-10)_over_that_on_SiO₂": {"r²SCAN+rVV10": ["11.3 to 23.4", "10.0 to 22.0", "9.1 to 21.1"], "rev-vdW-DF2": ["12.2 to 24.7", "10.7 to 23.1", "9.6 to 21.9"], "optB88-vdW": ["10.1 to 22.2", "9.0 to 21.1", "8.2 to 20.3"], "spread": [2.5, 2.0, 1.6]}, "at_250_C": "By r²SCAN+rVV10, on Ru(10-10) the precursor binds by 7.8 eV and stays, and is assumed to be taken up at every collision, which is an upper limit, as any barrier on its way in is left out. On Ru(10-10) its bound state already has a bond far longer than in the gas, and so is partly reacted. On SiO₂ the precursor is taken up by reacting (O–H* + RuO₄ → O–RuO₃(OH)*), at under 10^-10 s⁻¹, or at about 10^-6 s⁻¹ if that product, which can fall back, is used up at once. Its calculated uptake is at least tenfold faster on Ru(10-10) by all 3 methods."}, "run_times": {"about": "Measured hours of all the calculations that this pair draws on, most of which other records share. A card is a GPU.", "programs": ["dft", "dft", "PET-MAD-S 1.6.0", "simple-dftd3 1.7"], "r²SCAN+rVV10": {"core_hours": 667.26}, "rev-vdW-DF2": {"core_hours": 16.09}, "optB88-vdW": {"core_hours": 14.92}, "HSE06-D3(BJ)": {"core_hours": 0.04, "card_hours": 0.03}, "ωB97M-V": {"core_hours": 0.08, "card_hours": 0.05}, "searches, and other runs": {"core_hours": 60.18, "card_hours": 0.03}}}